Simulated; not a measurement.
{"material": "amorphous Ge₂₅Se₆₃Te₁₂", "family": "infrared chalcogenide glasses", "design": {"base": "Se", "second": "Te", "second_percent": 12, "third": "Ge", "third_percent": 25, "fourth": null, "fourth_percent": 0}, "nominal_atomic_percent": {"Ge": 25.0, "Se": 63.0, "Te": 12.0}, "method": "A learned potential (a NEP) cooled 6 melts of about 100 atoms (starting temperature 1200 K) at 0.7 K/ps, under 0.3 GPa, and another, PET-MAD, annealed them. r²SCAN+rVV10 then relaxed each glass's atoms and volume at 0 K. The melts were cooled under a load, which was chosen to bring six trial glasses near their measured densities. So fast a quench leaves more disorder than a real glass has, and the composition may really crystallise or unmix. VASP then calculated the cells in r²SCAN+rVV10 at one k-point, without spin. A cell counts as relaxed if no force is over 0.15 eV/Å. A learned potential proposes how the ions follow a strain or a field, and directions in which it slides are pinned. That can leave one cell's modulus a fifth too high. The moduli are Voigt's averages, an upper bound. Neighbours are counted within 0.4 Å of the sum of their covalent radii but not across four-membered rings, and their means are over the atoms. The mean bond length averages each kind of bond's median. The formation energy is from the elements' crystals and molecules, whose runs had their own cutoff and k-meshes, with no correction. The electrons' responses are plain r²SCAN's. The spectrum is of independent electrons on a finer mesh, with the empty bands raised by HSE06's shift. Tauc's line is fitted where α is 100,000 to 400,000 per cm. The index is at 1550 nm, from that spectrum alone. The index leaves out the defects' absorption, below the Tauc gap or under 0.25 eV in r²SCAN. A nearly gapless cell's index can be a fifth from the others'.", "check_against_measurements": {"summary": "Against measurements on chalcogenide films and glasses, this method's mean error, and its root-mean-square error in a change, were: density 3% low and 4% (32 cases, and 1 with no value); Young's modulus 14% low and 20% (32 cases); index 7% high and 11% (18 cases); dielectric constant κ 4% high and 24% (8 cases, and 2 with no value); Tauc gap 22% low and 29% (27 cases). Over amorphous materials of all sorts, they were 1% high and 2% for 50 bond lengths, and 1% high and 13% for 53 coordination numbers. Between like materials the Tauc gap did no better than predicting no change. There were too few cases to judge dielectric constant κ. No formation energy or thermal conductivity was compared.", "properties": {"density": {"bar": "met", "least_change_taken_as_resolved": "10%"}, "Young's modulus": {"bar": "missed, with an error in a change of 20%, against a bar of 13% and 44% for predicting no change", "least_change_taken_as_resolved": "22%"}, "refractive index": {"bar": "missed, with an error in a change of 11%, against a bar of 3.5% and 22% for predicting no change", "least_change_taken_as_resolved": "13%"}, "mean bond length": {"bar": "missed, with an error in a change of 2.7% among films, against a bar of 2% and 22% for predicting no change", "least_change_taken_as_resolved": "4%"}, "mean coordination number": {"bar": "missed, with an error in a change of 13% (15% among films), against a bar of 10% and 69% for predicting no change", "least_change_taken_as_resolved": "17%"}}, "failed": {"Tauc gap, between like materials": "an error in a change of 29%, against a bar of 9% and 24% for predicting no change"}}, "remarks": ["Tauc's line is fitted to the cells' mean r²SCAN spectrum of independent electrons, raised by that much, where α is 100,000 to 400,000 cm⁻¹."], "density_g_per_cm3": {"mean": 4.375, "standard_error": 0.053, "cells": 6}, "youngs_modulus_gpa": {"mean": 14.72, "standard_error": 1.201, "cells": 6}, "refractive_index": {"mean": 2.653, "standard_error": 0.064, "cells": 4}, "static_dielectric_constant": {"mean": 9.747, "standard_error": 0.821, "cells": 4}, "tauc_gap_ev": {"mean": 1.461, "standard_error": 0.115, "cells": 4}, "mean_coordination": {"mean": 2.513, "standard_error": 0.004, "cells": 6}, "mean_bond_length_angstrom": {"mean": 2.418, "standard_error": 0.002, "cells": 6}, "formation_energy_ev_per_atom": {"mean": -0.134, "standard_error": 0.004, "cells": 6}, "reuss_lower_bound_on_youngs_modulus_gpa": 12.859, "neighbours": {"Ge": {"Se": {"number": 3.807, "median_distance_angstrom": 2.381}, "Te": {"number": 0.187, "median_distance_angstrom": 2.605}}, "Se": {"Ge": {"number": 1.511, "median_distance_angstrom": 2.381}, "Se": {"number": 0.243, "median_distance_angstrom": 2.357}, "Te": {"number": 0.254, "median_distance_angstrom": 2.566}}, "Te": {"Ge": {"number": 0.389, "median_distance_angstrom": 2.605}, "Se": {"number": 1.333, "median_distance_angstrom": 2.566}, "Te": {"number": 0.361, "median_distance_angstrom": 2.739}}}, "spectrum": {"note": "Near and below the gap it includes the defect states that so fast a quench leaves.", "photon_energy_ev": [0.5, 1.0, 1.5, 2.0, 2.5, 3.0, 3.5, 4.0, 4.5], "epsilon_2": [0.0, 0.086, 0.607, 1.959, 3.737, 5.811, 6.951, 6.327, 5.931]}, "notes_on_the_results": {"remarks": ["HSE06's highest filled and lowest empty levels at Γ, which may be a defect's, lie 1.31, 1.40, 0.86, 1.75 eV apart in the cells. It puts the six levels on each side of the gap 0.53 eV further apart, on average, than r²SCAN does.", "The cells' own indices are 2.738, 2.651, 2.747, 2.464, and those cells' mean density is 4.380 g/cm³."]}, "run_times": ["melt and quench on a learned NEP in LAMMPS, and an anneal on PET-MAD-S 1.6, 6 runs (100 atoms): 994 to 1,171 s each on 4 vCPUs (AMD EPYC).", "r²SCAN+rVV10 relaxation in VASP, 6 runs (100 atoms): 483 to 2,038 s each on 16 vCPUs (AMD EPYC, Intel Xeon).", "r²SCAN response to a field in VASP, 4 runs (100 atoms): 1,156 to 2,540 s each on 16 vCPUs (AMD EPYC, Intel Xeon).", "r²SCAN+rVV10 force constants in VASP, 4 runs (100 atoms): 408 to 561 s each on 16 vCPUs (Intel Xeon).", "r²SCAN+rVV10 elastic constants in VASP, 6 runs (100 atoms): 883 to 1,771 s each on 16 vCPUs (AMD EPYC, Intel Xeon).", "HSE06 levels in VASP, 4 runs (100 atoms): 169 to 260 s each on 16 vCPUs (AMD EPYC, Intel Xeon).", "r²SCAN optical spectrum in VASP, 4 runs (100 atoms): 390 to 1,005 s each on 16 vCPUs (AMD EPYC, Intel Xeon)."]}